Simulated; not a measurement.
{"formula": "PrPt", "space_group": "Cmcm", "property": "surface energy and work function", "of": {"face": "(1 1 0)", "termination": "Pr, with Pt at 1.03 Å beneath it as cut"}, "method": {"name": "r²SCAN on a slab", "program": "our DFT code", "known_error": "In our r²SCAN tests, work functions were 0.2 eV too low on average and up to 0.7 (37 faces of 16 crystals), and five elements' mean surface energies within 21% of measurement; compounds' are untested."}, "notes": ["The surface stress is rough: in our test on one face of a metal, it went from 0.8 to 1.9 N/m with the mesh and the thickness.", "The cut breaks 22.6 Pr–Pr (3.77 to 3.96 Å) and 22.6 Pr–Pt (3.07 to 3.15 Å) bonds per nm², for the two new faces together.", "The slab is bare and stoichiometric. A learned potential (PET-OMat) chose its cut and starting positions, from which r²SCAN relaxed it. A reconstruction may have been missed, and no other thickness was tried.", "The values leave out spin–orbit coupling.", "The remaining notes are on the crystal's structure and ground state.", "Pr is calculated as trivalent, with its 4f electrons held in the core, so their moment and levels are left out. Its PAW file is pslibrary's, regenerated with an added f projector that was set by agreement with VASP.", "The ground state's values with spin–orbit coupling are our DFT code's without it, plus the changes that VASP finds in r²SCAN, since our DFT code can't add it with our PAW files that hold 4f electrons in the core."], "caution": "The crystal's structure or ground state is in some doubt; see the notes after the results.", "values": {"surface_energy_J_per_m2": 1.22, "work_function_eV": 2.24, "tensile_surface_stress_averaged_over_directions_N_per_m": 1.4, "outer_atoms_move_out_from_slab_middle_A": {"Pr": -0.16}}, "structure": {"cell": {"a": 3.955, "b": 10.936, "c": 4.563}, "sites": [["Pr", "4c", 0, 0.137, 0.25], ["Pt", "4c", 0, 0.4126, 0.25]], "relaxed_in": "r²SCAN", "starting_structure": "a calculated one from the Materials Project", "slab": {"atoms": 16, "thickness_A": 14.9, "surface_cell": {"a": 4.56, "b": 5.81, "gamma": 90.0}}}, "ground_state": {"method": "r²SCAN", "program": "our DFT code", "energy_above_hull_meV_per_atom": 5, "magnetic_order_without_4f_moments": "none"}, "notes_on_the_results": {"notes": ["Another cut of this face gives 1.15 J/m².", "The remaining notes are on the crystal's structure and ground state.", "The crystal lies 5 meV per atom above another structure of this formula, one from the Materials Project in space group Pnma."]}, "run_times": {"this_property": ["The learned potential PET-OMat, first guess at the structure, which DFT may not use (4 atoms): 12 s on 4 vCPUs (AMD EPYC).", "The learned potential PET-OMat, screening and relaxations of candidate slabs, 3 runs (at most 112 atoms): from 25 s (1 face) to 93 s (13 faces) on 16 vCPUs (AMD EPYC), summing to 2.5 min.", "Our DFT code, r²SCAN relaxation in a fixed cell, 4 runs (cell with vacuum, 4 steps): from 22 s (12 atoms, 100 k-points) to 27 s (16 atoms, 56 k-points) on 16 vCPUs (AMD EPYC), summing to 98 s.", "Our DFT code, r²SCAN single point, 4 runs (cell with vacuum): from 17 s (12 atoms, 196 k-points) to 30 s (16 atoms, 120 k-points) on 16 vCPUs (AMD EPYC), summing to 93 s.", "Our DFT code, r²SCAN single point, 3 runs (4 atoms): from 28 s (2,940 k-points) to 40 s (2,160 k-points) on 4 vCPUs (AMD EPYC), summing to 1.8 min.", "Together these used 98 vCPU-minutes.", "These runs were for 4 cuts of its faces together."]}}